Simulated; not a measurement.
{"formula": "LaYRhAg", "space_group": "F-43m", "property": "relaxed structure and formation energy", "method": {"name": "r²SCAN", "program": "dft", "known_error": "On alloys and other crystals with few anions or none in our tests, it missed measured formation enthalpies by 0.05 eV per atom and volumes by 1.5% on average. Its competing phases and elements may have used any of our builds. Put on one zero, their energies agreed within 0.13 meV per atom in nine of ten, but about one magnetic run in fifty ended in another state."}, "notes": ["A learned potential took the relaxation's first steps, and DFT finished it. No distortion of lower symmetry was looked for, except any that an order of spins or orbitals brings, so the crystal may be unstable against one.", "The hull is built from a list of measured and predicted phases of these elements, in the same method. Most of those were relaxed by a learned potential and then loosely by DFT, which in a few left the potential's cell as it was.", "In our tests the cohesive energies of 22 transition metals missed by 0.4 eV per atom on average, and a compound carries its elements' errors in proportion.", "The states at the Fermi level are averaged over about 0.1 eV.", "The formation energy is relative to double hcp La, hcp Y (ferromagnetic in r²SCAN, unlike the real metal; the moments lower that metal by about 40 meV per Y atom), fcc Rh and fcc Ag.", "Our list of phases has no other structure of this formula, so none was compared."], "structure": {"cell": {"a": 7.217}, "sites": [["La", "4a", 0, 0, 0], ["Y", "4b", 0.5, 0.5, 0.5], ["Rh", "4c", 0.25, 0.25, 0.25], ["Ag", "4d", 0.75, 0.75, 0.75]], "relaxed_in": "r²SCAN", "before_relaxation": {"source": "a calculated one from the Alexandria database", "space_group": "F-43m", "cell": {"a": 7.249}, "sites": [["La", "4a", 0, 0, 0], ["Y", "4b", 0.5, 0.5, 0.5], ["Rh", "4c", 0.25, 0.25, 0.25], ["Ag", "4d", 0.75, 0.75, 0.75]]}}, "values": {"formation_energy_eV_per_atom": -0.488, "energy_above_hull_meV_per_atom": 96, "cohesive_energy_eV_per_atom": 4.58, "band_gap_eV": 0.0, "states_at_fermi_level_per_eV_per_atom": 0.68, "unenhanced_sommerfeld_coefficient_mJ_per_K2_per_mol_of_atoms": 1.61, "density_g_per_cm3": 7.75, "volume_Å3_per_atom": 23.49, "magnetic_order": "none", "dimensions_of_bonding": 3, "is_polar": false, "nearest_neighbours_Å": {"La–Ag": 3.12, "La–Rh": 3.12, "Y–Rh": 3.12}, "neighbours": {"La": "4 Rh at 3.12 Å, 4 Ag at 3.12 Å and 6 Y at 3.61 Å", "Y": "4 Rh at 3.12 Å, 4 Ag at 3.12 Å and 6 La at 3.61 Å", "Rh": "4 Y at 3.12 Å, 4 La at 3.12 Å and 6 Ag at 3.61 Å", "Ag": "4 La at 3.12 Å, 4 Y at 3.12 Å and 6 Rh at 3.61 Å"}, "lowest_mixture_of_other_formulas": [{"formula": "La2RhAg", "space_group": "P2_1/m", "share_of_atoms": 0.5, "formation_energy_eV_per_atom": -0.565, "structure_is_by_analogy": true}, {"formula": "Y3Rh2Ag", "space_group": "P4/mmm", "share_of_atoms": 0.375, "formation_energy_eV_per_atom": -0.696, "structure_is_from": "OQMD"}, {"formula": "YAg", "space_group": "Pm-3m", "share_of_atoms": 0.125, "formation_energy_eV_per_atom": -0.323, "structure_is_from": "the Materials Project"}], "energy_above_that_mixture_meV_per_atom": 96}, "notes_on_the_results": {"notes": ["No lower state came from starting with parallel or opposed spins."]}, "run_times": {"relaxation_and_ground_state": ["The learned potential PET-MAD, first guess at the structure, which DFT may not use (4 atoms): 16 s on 4 vCPUs (AMD EPYC).", "r²SCAN single point, 9 runs: from 7 s (4 atoms, 432 k-points, light settings) to 40 s (8 atoms, 256 k-points, spin-polarised, light settings) on 4 vCPUs (Intel Xeon), summing to 2.3 min.", "r²SCAN relaxation, 2 runs (4 atoms, 4 steps): 12 s (432 k-points) and 34 s (13×13×13 k-mesh) on 4 vCPUs (Intel Xeon).", "r²SCAN single point with band energies (4 atoms, 8×8×8 k-mesh, bands at 96 k-points): 17 s on 4 vCPUs (Intel Xeon).", "Together these used 14 vCPU-minutes."]}}